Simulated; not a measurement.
{"series": "SiI3N(C(CH3)(NCH(CH3)2))(CH(CH3)2)*, on the clean faces of conductors", "what_changes": "the face", "about": "These values are gathered from the members' own records, and the series may have further members that aren't given here. A pair of members is compared in the methods that have both. The methods disagree on it if two put it in opposite orders, each by more than any stated margin, and it's otherwise too close to tell if one is within that margin. Signs are counted likewise. A percentage is null where the mean size is within the margin. Agreement between methods doesn't show that they're right.", "quantities": [{"quantity": "the energy of SiI3N(C(CH3)(NCH(CH3)2))(CH(CH3)2)(g) → SiI3N(C(CH3)(NCH(CH3)2))(CH(CH3)2)*, in eV", "methods_and_checks": ["Plane-wave PAW DFT. rev-vdW-DF2 made the structures and vibrations, from starts that learned potentials proposed, and r²SCAN+rVV10, optB88-vdW and RPBE are single points on those structures. optB88-vdW is close kin to rev-vdW-DF2, so their agreement shows little, and RPBE has no dispersion, so it binds large fragments too weakly. A star marks what is adsorbed. Each fragment is alone in its cell on a clean face, where a film that grows is crowded and rough. Energies are electronic, with no zero-point energy unless they say so. Against 9 binding energies of H, O and small molecules on Ru, Rh and Ir, derived from measurements, the mean absolute error was 0.33 eV (29% of the mean size) in rev-vdW-DF2, 0.49 (43%) in r²SCAN+rVV10, 0.33 (29%) in optB88-vdW and 0.29 (25%) in RPBE. In rev-vdW-DF2, all of them were too strong. RPBE's error is mostly that of NH₃ and two alkanes, which it binds too weakly or not at all. In rev-vdW-DF2, 7 differences between them of over 0.2 eV (0.61 on average) were 25% off, and 100% had the right sign. So rev-vdW-DF2 missed our pass mark (0.2 eV and 25%, with differences under 50% off and 85% right in sign). Trends between faces are barely tested. No measured case had a halogen, a precursor or a large ligand, or was on Mo or a compound."], "members": [{"member": "CoSi(100)", "rev-vdW-DF2": -2.5, "r²SCAN+rVV10": -2.73, "optB88-vdW": -2.62}, {"member": "CoSi₂(110)", "rev-vdW-DF2": -0.86, "r²SCAN+rVV10": -0.95, "optB88-vdW": -1.09}, {"member": "CoSi₂(111)", "r²SCAN+rVV10": -0.41, "optB88-vdW": -0.62}, {"member": "NiSi(010)", "note": "It moves distant atoms of the slab by up to 0.42 Å, so its energy may include a change of the face itself. ", "rev-vdW-DF2": -0.93, "r²SCAN+rVV10": -1.0, "optB88-vdW": -1.04}, {"member": "NiSi(111)", "rev-vdW-DF2": -0.7, "r²SCAN+rVV10": -0.87, "optB88-vdW": -0.91}, {"member": "NiSi₂(111)", "r²SCAN+rVV10": -0.32, "optB88-vdW": -0.58}, {"member": "δ-Ni₂Si(100)", "rev-vdW-DF2": -1.94, "r²SCAN+rVV10": -2.21, "optB88-vdW": -2.08}]}]}